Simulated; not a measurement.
{"material": "amorphous Si₄O₅N₂", "defect": "Nb in place of Si", "method": "These results are calculated by density functional theory, in the hybrid HSE06 unless a key names another functional. The film is modelled by 6 periodic cells, with no surface, which were chosen from 32 for a low energy, a wide gap and few dangling bonds. First learned NEP potentials quenched them from the melt at about 4 K/ps and a chosen density, with springs against gas molecules, and the learned PET-MAD-S 1.6 annealed those. r²SCAN then aged each by keeping whichever of over 100 local disturbances lowered it, and r²SCAN+rVV10 relaxed it to zero stress. Plain r²SCAN then relaxed its atoms once more. Each site is a random Si atom of a cell. The film only relaxes about the defect, and isn't melted or annealed with it, so an impurity that was there during growth may be bonded otherwise. Our plane-wave PAW DFT code relaxed each charge at fixed volume and spin, first in r²SCAN (500 eV) from distorted starts and from the neighbouring charges' structures, and then in HSE06 (450 eV) from the best of those, at the k-point (¼, ¼, ¼), with Γ too for the band edges. Spin–orbit coupling and zero-point motion are left out. Charged cells have Kumagai and Oba's correction, and vertical levels that of Gake et al., both in our own code, with the film's dielectric constants from perturbation theory in r²SCAN, at Γ in one to three of its cells.", "known_error": "In our tests, mostly on vacancies, H and main-group guests in oxides and nitrides, a site's thermodynamic level in HSE06 moved by 0.05 eV in VASP at the same structures (root mean square), by 0.2 in a cell four times as large, and by 0.2 with 60% more starts, which moved a mean of six sites by 0.1. Most hardly moved, and a few by 1 eV or more. Those starts moved HSE06's vertical levels by 0.4 eV, and formation energies in both HSE06 and r²SCAN by 0.2, apart from two sites in Si₃N₄. Where we compared them, HSE06's gaps of such cells lay from about 1.5 eV under measured ones (SiO₂ and AlN) to about 1 over (Nb₂O₅), so whether a level near an edge is in a real film's gap isn't settled.", "check_against_measurements": "We found no measured level of an identified defect in an amorphous nitride. In HSE06, eleven vertical levels in amorphous oxides were 0.9 eV from measured absorption, photoemission and detrapping energies (root mean square), which misses our bar of 0.6, though an absorption also has the attraction that these leave out. The error in a change was 1.2 eV, against 2.1 for predicting none. HSE06's thermodynamic levels in two silicate glasses failed against redox potentials in melts: under 80% of pairs were in order, and changes were worse than predicting none. A melt compensates each charge and these cells don't, and the errors follow the defect's charge, by about 1 eV for each unit.", "warnings": ["Some of these results are doubtful; see the notes after them."], "definitions": "A level is the Fermi level at which two relaxed charges are equal in energy, whatever barrier lies between them. A vertical level keeps the atoms of its first charge, and has no attraction between electron and hole. Each method's edges are its own highest filled and lowest empty levels of the same cell with nothing added. They can be tail states, and they and the film's own traps can lie on the miscoordinated atoms that a fast quench leaves. U is the level at which a charge gains an electron less that at which it loses one. It is given only at sites where every carrier is on or beside the defect, and the spin on the Nb changes in both steps with no bond between anions made or broken, so its mean needn't be the difference of the mean levels. A carrier counts as spread if under about half of it lies in a sphere of 15 atoms' volume. So small a cell can't hold a shallow, hydrogen-like state. A state with no unpaired electron is spin-restricted. Each method has its own state of each charge, which is the lowest that it found, except that one with a spread carrier has to be 0.7 eV lower to count, and one with a carrier trapped elsewhere 0.5 eV. Charges that weren't tried can be lower, as the film itself can trap further carriers. A bond is any contact within 0.45 Å of the covalent radii's sum that no third atom bridges at over 80°. Formation energies have the Fermi level at the method's own valence edge, and exchange atoms with bcc Nb and Si. They leave out what the glass itself gained, where undoing the defect shows a gain. If the Nb held all the change, its formal valence would be the charge plus 4.", "charges_tried": ["+1", "0", "−1"], "sites": 6, "levels": [{"charges": "+1/0", "above_valence_edge_in_hse06_ev": {"mean": 2.23, "standard_deviation": 0.44, "sites": 6}, "below_conduction_edge_in_hse06_ev": {"mean": 3.22, "standard_deviation": 0.25, "sites": 6}, "above_valence_edge_by_site_in_hse06_ev": [2.71, 2.41, 1.61, 2.03, 1.97, 2.66], "above_valence_edge_in_r2scan_ev": {"mean": 1.68, "standard_deviation": 0.41, "sites": 6}}, {"charges": "0/−1", "above_valence_edge_in_hse06_ev": {"mean": 4.13, "standard_deviation": 0.77, "sites": 6}, "below_conduction_edge_in_hse06_ev": {"mean": 1.33, "standard_deviation": 0.54, "sites": 6}, "above_valence_edge_by_site_in_hse06_ev": [4.71, 4.55, 2.75, 4.18, 3.77, 4.79], "above_valence_edge_in_r2scan_ev": {"mean": 3.4, "standard_deviation": 0.85, "sites": 6}}], "vertical_levels": [{"from_charge": "+1", "to_charge": "0", "above_valence_edge_in_hse06_ev": {"mean": 3.32, "standard_deviation": 0.45, "sites": 6}, "below_conduction_edge_in_hse06_ev": {"mean": 2.14, "standard_deviation": 0.27, "sites": 6}, "above_valence_edge_by_site_in_hse06_ev": [3.75, 3.61, 2.7, 3.17, 2.91, 3.75]}, {"from_charge": "0", "to_charge": "+1", "above_valence_edge_in_hse06_ev": {"mean": 1.18, "standard_deviation": 0.45, "sites": 6}, "below_conduction_edge_in_hse06_ev": {"mean": 4.27, "standard_deviation": 0.28, "sites": 6}, "above_valence_edge_by_site_in_hse06_ev": [1.67, 1.23, 0.52, 0.94, 1.04, 1.7]}, {"from_charge": "0", "to_charge": "−1", "above_valence_edge_in_hse06_ev": {"mean": 5.45, "standard_deviation": 0.45, "sites": 6}, "below_conduction_edge_in_hse06_ev": {"mean": 0.0, "standard_deviation": 0.31, "sites": 6}, "above_valence_edge_by_site_in_hse06_ev": [5.75, 5.82, 4.64, 5.6, 5.2, 5.69], "notes_on_hse06": ["At 2 of the 6 sites it lies within the conduction band."]}, {"from_charge": "−1", "to_charge": "0", "above_valence_edge_in_hse06_ev": {"mean": 2.64, "standard_deviation": 1.16, "sites": 5}, "below_conduction_edge_in_hse06_ev": {"mean": 2.9, "standard_deviation": 0.91, "sites": 5}, "above_valence_edge_by_site_in_hse06_ev": [3.66, 3.18, null, 2.64, 0.66, 3.04], "notes_on_hse06": ["At 1 of the 6 sites there is no value, as a carrier lay away from the defect, the orbital nearest the gap wasn't the defect's, the changed state wasn't found on it, or a calculation failed. The mean leaves such sites out."]}], "u_by_charge_in_hse06_ev": {"0": {"mean": 1.9, "standard_deviation": 0.39, "sites": 6}}, "states_in_hse06": [{"charge": "+1", "sites_where_it_is_the_lowest_of_the_charges_tried_somewhere_in_the_gap": 6, "sites_by_unpaired_electrons": {"0": 6}, "bonds_of_the_added_Nb": {"O": {"mean_number": 3.0, "mean_length_angstrom": 2.0}, "N": {"mean_number": 1.5, "mean_length_angstrom": 1.92}}, "formation_energy_in_r2scan_ev": {"mean": -0.17, "standard_deviation": 0.91, "sites": 6}}, {"charge": "0", "sites_by_where_its_carriers_lie": {"on or beside the defect": 6}, "sites_where_it_is_the_lowest_of_the_charges_tried_somewhere_in_the_gap": 6, "sites_by_unpaired_electrons": {"1": 6}, "sites_by_element_with_most_spin": {"Nb": 6}, "spin_on_the_added_Nb_where_the_state_has_unpaired_electrons": {"mean": 0.8, "standard_deviation": 0.03, "sites": 6}, "bonds_of_the_added_Nb": {"O": {"mean_number": 3.0, "mean_length_angstrom": 2.06}, "N": {"mean_number": 1.5, "mean_length_angstrom": 1.99}}, "formation_energy_in_r2scan_ev": {"mean": 1.51, "standard_deviation": 0.71, "sites": 6}}, {"charge": "−1", "sites_by_where_its_carriers_lie": {"on or beside the defect": 6}, "sites_where_it_is_the_lowest_of_the_charges_tried_somewhere_in_the_gap": 6, "sites_by_unpaired_electrons": {"2": 4, "0": 2}, "sites_by_element_with_most_spin": {"Nb": 4}, "spin_on_the_added_Nb_where_the_state_has_unpaired_electrons": {"mean": 1.55, "standard_deviation": 0.06, "sites": 4}, "bonds_of_the_added_Nb": {"O": {"mean_number": 2.7, "mean_length_angstrom": 2.03}, "N": {"mean_number": 1.5, "mean_length_angstrom": 2.06}, "Si": {"mean_number": 0.3, "mean_length_angstrom": 2.64}}, "formation_energy_in_r2scan_ev": {"mean": 4.91, "standard_deviation": 0.92, "sites": 6}}], "film": {"cells": 6, "atoms_in_a_cell": {"N": 20, "O": 50, "Si": 40}, "atoms_of_all_its_cells_by_number_of_bonds_in_r2scan": {"N": {"2": 3, "3": 117}, "O": {"2": 298, "3": 2}, "Si": {"3": 1, "4": 239}}, "density_in_r2scan_rvv10_g_per_cm3": 2.5, "static_dielectric_constant_in_r2scan": 4.69, "electronic_dielectric_constant_in_r2scan": 2.55, "gap_in_hse06_ev": 5.45, "gap_in_r2scan_ev": 4.48, "cells_found_to_trap_one_hole_stably_with_nothing_added_in_hse06": "6 of 6", "level_of_that_hole_above_valence_edge_in_hse06_ev": {"mean": 0.21, "standard_deviation": 0.18, "sites": 6}, "cells_found_to_trap_one_electron_stably_with_nothing_added_in_hse06": "6 of 6", "level_of_that_electron_above_valence_edge_in_hse06_ev": {"mean": 4.62, "standard_deviation": 0.86, "sites": 6}}, "notes_on_the_results": {"warnings": ["HSE06 often shares a hole between two O in silica, as at five of our six sites of Al there, where spin resonance finds it on one."]}, "run_times": ["a batch of r²SCAN relaxations in our DFT code, 78 runs (110 atoms): 12 to 779 s each on 16 vCPUs (AMD EPYC, Intel Xeon).", "a batch of r²SCAN single points in our DFT code, 6 runs (110 atoms): 8 to 16 s each on 16 vCPUs (AMD EPYC).", "a batch of HSE06 relaxations in our DFT code, 30 runs (110 atoms): 63 to 658 s each on 16 vCPUs (AMD EPYC).", "a batch of HSE06 single points in our DFT code, 12 runs (110 atoms): 26 to 788 s each on 16 vCPUs (AMD EPYC)."]}